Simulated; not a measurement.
{"formula": "Ta12Sn3Bi", "space_group": "Pmmm", "property": "electric field gradients and quadrupole couplings", "method": {"name": "r²SCAN", "program": "dft", "known_error": "In our tests on 74 crystals, 83 quadrupole couplings of various elements lay typically 10% from the measured ones, and within 25% four times in five, though small ones can be far off."}, "notes": ["The gradients are for atoms at rest. Vzz is the tensor's principal value of largest size. A coupling is the size of eQVzz/h, for the isotope's tabulated quadrupole moment Q (Stone, IAEA, INDC(NDS)-0833, 2021, and for Bi arXiv:2503.19488). A site's number counts its element's sites in the structure's order. The gradients are calculated with harder PAW data than usual, which can change the gradients at elements other than Bi by about a tenth.", "Spin–orbit coupling is left out, which can move the gradients at and beside Ta, Sn and Bi. In our tests it moved some heavy elements' by next to nothing, and Bi's in Bi₂Se₃ by over half.", "The remaining notes are on the crystal's structure and ground state.", "r²SCAN puts grey tin, the reference for Sn, about 0.1 eV per atom too far below white tin, the metal (against the real difference in Mehl et al., arXiv:2010.07168). So a metal's formation energy can be about 0.1 eV too high for each Sn atom, as our fit to measured intermetallics also finds, with a wide scatter. That changes its energy above the hull only where elemental Sn is a competing phase."], "caution": "Some of these results are doubtful; see the notes after them.", "values": {"sites": {"Ta1": {"Vzz_1e21_V_per_m2": -5.09, "asymmetry": 0.48, "isotope": "181Ta", "quadrupole_coupling_size_MHz": 390, "highest_NQR_line_MHz": 81.6}, "Ta2": {"Vzz_1e21_V_per_m2": 9.51, "asymmetry": 0.66, "isotope": "181Ta", "quadrupole_coupling_size_MHz": 729, "highest_NQR_line_MHz": 149}, "Ta3": {"Vzz_1e21_V_per_m2": -3.08, "asymmetry": 0.04, "isotope": "181Ta", "quadrupole_coupling_size_MHz": 236, "highest_NQR_line_MHz": 50.7}, "Ta4": {"Vzz_1e21_V_per_m2": 10.1, "asymmetry": 0.6, "isotope": "181Ta", "quadrupole_coupling_size_MHz": 774, "highest_NQR_line_MHz": 160}, "Ta5": {"Vzz_1e21_V_per_m2": -7.35, "asymmetry": 0.87, "isotope": "181Ta", "quadrupole_coupling_size_MHz": 563, "highest_NQR_line_MHz": 111}, "Sn1": {"Vzz_1e21_V_per_m2": -1.24, "asymmetry": 0.26}, "Sn2": {"Vzz_1e21_V_per_m2": 0.07, "asymmetry": 0.81}, "Bi": {"Vzz_1e21_V_per_m2": 2.52, "asymmetry": 0.04, "Vzz_axis": "along c", "isotope": "209Bi", "quadrupole_coupling_size_MHz": 25.7, "highest_NQR_line_MHz": 4.28}}}, "structure": {"cell": {"a": 5.309, "b": 5.308, "c": 10.606}, "sites": [["Ta", "2m", 0, 0.2511, 0], ["Ta", "2n", 0, 0.2476, 0.5], ["Ta", "2s", 0.5, 0, 0.1248], ["Ta", "2s", 0.5, 0, 0.3735], ["Ta", "4x", 0.2489, 0.5, 0.2474], ["Sn", "1f", 0.5, 0.5, 0], ["Sn", "2q", 0, 0, 0.2496], ["Bi", "1h", 0.5, 0.5, 0.5]], "relaxed_in": "r²SCAN", "starting_structure": "a guess, made by putting other elements into a structure that a learned potential had relaxed, and scaling its cell"}, "ground_state": {"method": "r²SCAN", "program": "dft", "energy_above_hull_meV_per_atom": 66, "magnetic_order": "none"}, "notes_on_the_results": {"notes": ["By Löwdin's projections, Bi's p orbital along the axis of Vzz holds 1.17 electrons, and the two across it 1.17 each on average. These counts move charge from anions to cations, so they compare only between sites with like neighbours, and to about 0.03 electron. In our tests an imbalance of under 0.2 electron followed the gradient poorly.", "At Ta1, Ta2, Ta3, Ta4, Ta5, Sn1 and Sn2, a coarser mesh of k-points may change the gradient by up to a quarter, or by 0.04 × 10²¹ V/m² where it is small.", "Where the asymmetry is near 1, Vzz's sign and axis say little."]}, "run_times": {"this_property": ["r²SCAN single point with electric field gradients, 2 runs (16 atoms, 800 eV cutoff): 59 s (648 k-points) and 1.7 min (294 k-points) on 16 vCPUs.", "r²SCAN single point (16 atoms, 294 k-points): 14 s on 16 vCPUs (Intel Xeon).", "Together these used 47 vCPU-minutes."]}}